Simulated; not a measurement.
{"formula": "Sr2AlRuO6", "space_group": "R-3m", "property": "refractive index and optical absorption", "method": {"name": "r²SCAN by independent particles, moved to HSE06's gap, without excitons, local fields, phonons or spin–orbit coupling", "program": "dft", "known_error": "We have no test on magnets, and in our tests on 54 other crystals with direct gaps over 1.2 eV, it missed the refractive index measured below the gap by 3% on average."}, "notes": ["The onsets share the error of HSE06's gap. In our one test on a magnet of a 4d or 5d metal HSE06's gap was about 2 eV wider than the measured one, and in 44 magnetic insulators of 3d metals it missed by 0.7 eV on average.", "Coordinates of k are in the reciprocal axes of the conventional cell.", "The remaining notes are on the crystal's structure and ground state.", "r²SCAN can choose the wrong magnetic order, or give one to a crystal that really has none."], "caution": "Some of these results are doubtful; see the notes after them.", "structure": {"cell": {"a": 5.51, "c": 27.475}, "sites": [["Sr", "6c", 0, 0, 0.1303], ["Sr", "6c", 0, 0, 0.2835], ["Al", "3a", 0, 0, 0], ["Al", "3b", 0, 0, 0.5], ["Ru", "6c", 0, 0, 0.4085], ["O", "18h", 0.1552, 0.8448, 0.4568], ["O", "18h", 0.1627, 0.8373, 0.039]], "relaxed_in": "r²SCAN", "starting_structure": "a calculated one from the Alexandria database"}, "values": {"refractive_index_at_long_wavelengths": 2.25, "electronic_permittivity": 5.08, "refractive_index_at_589_nm": 2.45, "refractive_index_at_589_nm_by_polarisation": {"across c": 2.37, "along c": 2.58}, "birefringence_at_long_wavelengths": 0.122, "birefringence_at_589_nm": 0.209, "abbe_number": null, "onset_of_direct_absorption_at_1_per_μm_eV": 2.74, "onset_above_band_gap_eV": 0.23, "onset_of_direct_absorption_at_10_per_μm_eV": 3.06, "direct_absorption_at_589_nm_per_μm": 0, "efficiency_of_an_ideal_solar_cell_0.5_μm_thick_by_direct_absorption_percent": 7.7}, "ground_state": {"method": "r²SCAN", "program": "dft", "energy_above_hull_meV_per_atom": 55, "magnetic_order": "antiferromagnetic"}, "notes_on_the_results": {"notes": ["Every transition is moved up by 1.31 eV, which makes the least direct gap 2.56 eV, as in HSE06. The band gap in HSE06 is 2.51 eV, and without phonons nothing is absorbed between the two.", "The transition across r²SCAN's least direct gap, at the zone-boundary point k = (0.5, 0, 0.5), is forbidden or nearly so: its Kane energy 2|p|²/m is under 0.01 eV. No transition at that point up to 3.0 eV higher has a mean Kane energy of 1 eV.", "Some polarisation reaches 1 per μm at 2.72 eV, and at 2.88 eV all of them do, a spread of 0.16 eV. By axis, it is first reached at 2.88 eV across c and 2.72 eV along c.", "Up to 10 eV, the mean ε₂, smoothed by 0.1 eV, has peaks of 9.4 at 3.2 eV, 5.3 at 3.8 eV, 4.1 at 7.0 eV and 4.0 at 8.6 eV.", "The mean index rises by 0.2421 from 656 to 486 nm, for an Abbe number of 6.0, which doesn't count, since the crystal absorbs at or near those wavelengths.", "Sunlight (AM1.5G) offers 6.1 mA/cm² above the band gap of 2.51 eV, of which a film 500 nm thick on a mirror, with no reflection at its front, absorbs 3.8 by direct transitions. With only the radiative loss of a perfect absorber with that gap, a film's efficiency would be 7.7%. That is as uncertain as the absorption near the edge.", "The shift exceeds the gap that it corrects, so the strength of the absorption near the edge is uncertain. Where that absorption is strong, the index is uncertain too, even at long wavelengths. In a magnet one shift for all transitions is crude, and those within an ion's own shell, which colour many such crystals, are missing.", "The remaining notes are on the crystal's structure and ground state.", "The crystal lies 55 meV per atom above another structure of this formula, one from Alexandria in space group Fm-3m.", "Without a U, the gap in r²SCAN of a compound with moments on an open d shell can be several times too narrow.", "The ground state leaves out spin–orbit coupling, which is strong on Ru, and can change or remove the moments, and with them the order and any gap."]}, "run_times": {"this_property": ["HSE06 single point (20 atoms, 32 k-points, spin-polarised): 30 s on 16 vCPUs (AMD EPYC).", "r²SCAN single point with independent-particle optics (20 atoms, 196 k-points, 160 bands, k·p interpolation between the k-points, spin-polarised): 41 s on 16 vCPUs (AMD EPYC).", "r²SCAN single point with independent-particle optics (20 atoms, 196 k-points, 1 k-point for the optics, 56 empty bands, spin-polarised): 35 s on 16 vCPUs (AMD EPYC).", "Together these used 28 vCPU-minutes."]}}